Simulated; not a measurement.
{"what": "The passage of one Rh atom through monolayer 1H-MoTe₂ with one Mo vacancy.", "series": ["Metals through monolayer 1H-MoTe₂ with one Mo vacancy (the metal changes)", "Rh through openings in monolayer 1H-MoTe₂ (the opening changes)", "Rh through sheets with one metal vacancy (the sheet changes)"], "method": "Plane-wave PAW DFT in our DFT code, with a smooth cutoff about 450 eV, Gaussian smearing of 0.01 eV, a dipole correction and a search for lower electronic states at each minimum and top. Structures, and every value that names no other method, are from r²SCAN+rVV10 on Γ alone, at its own lattice constant. The values of HSE06+rVV10, rev-vdW-DF2, RPBE are single points at those structures, and not their own minima or saddles. HSE06's rVV10 has our DFT code's own fitted damping. RPBE has no dispersion. Each value under energies includes the change that r²SCAN+rVV10 gave on a Γ-centred 3×3 k-mesh. The periodic cell is neutral, with one guest, and the sheet free-standing, with no substrate, metal film or field. Energies are static, with no zero-point or thermal terms, and with collinear spin and no spin–orbit coupling.", "search": "The learned potential PET-MAD-S 1.6 proposed the structures: it dropped the atom on up to ten spots of each face (or of one, where they're alike) and put it at 16 random places in the sheet, all within 2.6 Å of the defect's middle, and relaxed 3 ways through, of which 1 had its minima relaxed in DFT. The minima and tops given here were then relaxed in r²SCAN+rVV10, with every atom free and the cell fixed, the tops by a climbing elastic band. The atom was also dropped into the widest channel in r²SCAN+rVV10 itself. The path is the lowest over all those hops, which may be joined through copies by symmetry. Hops that looked far lower than the highest weren't climbed. No path was tried on which the atom stays behind in place of one of the sheet's, so a lower route may exist.", "lab_check": "The barriers are unchecked, as we found no measured one for a metal's passage through a known opening. Against related measurements, mostly on supported sheets or bulk crystals, r²SCAN+rVV10 missed two of our marks. Taking a top under the free atom's energy plus 0.3 eV as passable, it gave 4 of 5 reported outcomes (3 of them inferred with DFT's help), but not the only one that was blocked, Au at bilayer silica. For K on graphene it gave a binding 46% (0.46 eV) stronger, and a height just over 7% lower, than those on graphite, against marks of 25% and 7%. It met our marks on 6 bond lengths in graphene's holes (1.2% off on average; 4 are EXAFS fits of N-doped carbon powders) and on adatoms' sites and magnetism (5 of 6 right, but not Co's site).", "known_errors": "The search can miss a lower path or minimum. A second one, with other random starts and twice the effort, moved 5 of 58 random cases' barriers by over 0.1 eV: one down by 0.4 eV (53%), and four up by 8 to 14%. Another learned potential led DFT to a barrier over 0.1 eV lower in 2 of 27 (by 4 to 5%), and to such a deeper minimum in 1 of 28 (by 7% of its binding). Cells about twice as large moved 10 barriers by 0.05 eV on average (1.5% of their mean, but 45% of the smallest), and their binding energies by up to 7%, though the cases that depend most on the k-mesh weren't among them. In 4 cases VASP, on the same structures, differed by up to 0.02 eV in the barrier (at most 8%) and up to 0.13 eV in the binding energy (29% of that one).", "definitions": "A minimum counts if the guest has pulled none of the sheet's atoms from its place and lies within 3.4 Å of the defect's axis, or else only where no other was found. A landing is the lowest such one that an atom dropped from that side relaxed into, which can lie within the sheet, or at which the proposed paths stopped at over 2.3 Å from the middle on that side, if the way from there has the same top. A barrier is the path's top over that landing, so it leaves out the energy to get away again afterwards. The binding energy is the free atom's and the empty sheet's, less that of the deepest minimum that counts, which needn't lie on the path. A height is over the sheet's middle plane, as that lies about the atom. The solid metal is fcc Rh.", "empty_sheet": {"cell": "Te42Mo20", "unstrained_lattice_constant_A": 3.54, "faces_are_alike": true, "widest_straight_channel_radius_to_the_nuclei_A": 2.06, "cell_moment_muB": {"r²SCAN+rVV10": 4.0, "HSE06+rVV10": 4.0, "rev-vdW-DF2": 4.0, "RPBE": 4.0}, "highest_filled_and_lowest_empty_level_from_the_upper_vacuum_eV": {"r²SCAN+rVV10": [-4.87, -4.43], "HSE06+rVV10": [-5.09, -4.28]}, "about": "This is the lowest form that was found from starts near the plain cut. One whose atoms have hopped to other sites could be lower.", "largest_move_as_the_opening_relaxed_A": 0.32}, "free_atom_moment_muB": {"r²SCAN+rVV10": 3.0, "HSE06+rVV10": 3.0, "rev-vdW-DF2": 3.0, "RPBE": 3.0}, "outcome": "A trap lies on the path, out of which the atom has to climb about 4.3 eV in r²SCAN+rVV10, more than the barrier from above. In r²SCAN+rVV10 the opening holds the atom 5.4 eV more tightly than the perfect sheet does, so getting away costs more than passing.", "energies": {"barrier_from_above_eV": {"r²SCAN+rVV10": 0.65, "HSE06+rVV10": 0.73, "rev-vdW-DF2": 0.55, "RPBE": 0.58}, "binding_energy_eV": {"r²SCAN+rVV10": 8.44, "HSE06+rVV10": 8.39, "rev-vdW-DF2": 8.62, "RPBE": 7.45}, "top_over_the_free_atom_eV": {"r²SCAN+rVV10": -4.13, "HSE06+rVV10": -3.75, "rev-vdW-DF2": -4.55, "RPBE": -3.58}, "top_over_the_deepest_minimum_eV": {"r²SCAN+rVV10": 4.3, "HSE06+rVV10": 4.65, "rev-vdW-DF2": 4.07, "RPBE": 3.87}, "deepest_minimum_over_the_solid_metal_eV": {"r²SCAN+rVV10": -2.65}, "top_over_the_solid_metal_eV": {"r²SCAN+rVV10": 1.65}, "deepest_minimum_over_an_adatom_on_the_perfect_sheet_eV": {"r²SCAN+rVV10": -5.37, "HSE06+rVV10": -5.59, "rev-vdW-DF2": -5.24, "RPBE": -4.94}, "top_over_an_adatom_on_the_perfect_sheet_eV": {"r²SCAN+rVV10": -1.06, "HSE06+rVV10": -0.94, "rev-vdW-DF2": -1.17, "RPBE": -1.07}}, "agreement": {"barrier_from_above": "The 4 functionals span 0.18 eV (28% of r²SCAN+rVV10's value), and agree on the sign.", "binding_energy": "The 4 functionals span 1.17 eV (14% of r²SCAN+rVV10's value), and agree on the sign.", "top_over_the_free_atom": "The 4 functionals span 0.97 eV (23% of r²SCAN+rVV10's value), and agree on the sign."}, "landing_from_above": {"height_A": 2.6, "nearest_neighbours_A": {"Te": [2.45, 2.45, 2.45]}, "guest_hirshfeld_moment_muB": 0.0, "guest_bader_charge_e": -0.23, "largest_move_of_a_sheet_atom_A": 0.5, "cell_moment_muB": {"r²SCAN+rVV10": 1.0, "HSE06+rVV10": 1.0, "rev-vdW-DF2": 1.0, "RPBE": 1.0}, "highest_filled_and_lowest_empty_level_from_the_upper_vacuum_eV": {"r²SCAN+rVV10": [-4.73, -4.32], "HSE06+rVV10": [-5.04, -4.27]}}, "deepest_minimum": {"height_A": -0.0, "nearest_neighbours_A": {"Te": [2.61, 2.61, 2.68, 2.68, 2.7, 2.7]}, "guest_hirshfeld_moment_muB": 0.12, "guest_bader_charge_e": -0.25, "largest_move_of_a_sheet_atom_A": 0.19, "cell_moment_muB": {"r²SCAN+rVV10": 1.0, "HSE06+rVV10": 1.0, "rev-vdW-DF2": 1.0, "RPBE": 1.0}, "highest_filled_and_lowest_empty_level_from_the_upper_vacuum_eV": {"r²SCAN+rVV10": [-4.71, -4.16], "HSE06+rVV10": [-5.06, -4.03]}}, "top_of_the_path": {"height_A": 1.94, "nearest_neighbours_A": {"Te": [2.43, 2.44, 2.51]}, "guest_hirshfeld_moment_muB": 0.37, "guest_bader_charge_e": -0.21, "largest_move_of_a_sheet_atom_A": 0.7, "cell_moment_muB": {"r²SCAN+rVV10": 1.0, "HSE06+rVV10": 1.0, "rev-vdW-DF2": 1.0, "RPBE": 1.0}, "highest_filled_and_lowest_empty_level_from_the_upper_vacuum_eV": {"r²SCAN+rVV10": [-4.86, -4.59], "HSE06+rVV10": [-5.1, -4.43]}, "energy_of_bending_the_sheet_alone_eV": 1.08}, "path": {"about": "From above to below, in r²SCAN+rVV10, without the finer mesh. Energies count from the landing from above, and the images' include the smearing's entropy.", "steps": [{"minimum_eV": 0.0, "height_A": 2.6, "nearest_neighbours_A": {"Te": [2.45, 2.45, 2.45]}}, {"hop": "climbed", "top_eV": 0.62, "images_height_A": [2.6, 1.94, 0.98, 0.24, -0.0], "images_eV": [0.0, 0.62, -0.96, -3.03, -3.66], "images_cell_moment_muB": [1.0, 1.0, 1.0, 1.0, 1.0]}, {"minimum_eV": -3.66, "height_A": -0.0, "nearest_neighbours_A": {"Te": [2.61, 2.61, 2.68, 2.68, 2.7, 2.7]}}, {"hop": "a copy of another by symmetry", "top_eV": 0.62, "images_height_A": [0.0, -0.24, -0.98, -1.94, -2.6], "images_eV": [-3.66, -3.03, -0.96, 0.62, 0.0], "images_cell_moment_muB": [1.0, 1.0, 1.0, 1.0, 1.0]}, {"minimum_eV": 0.0, "height_A": -2.6, "nearest_neighbours_A": {"Te": [2.45, 2.45, 2.45]}}], "crosses_this_far_from_the_axis_A": 0.3}, "structures": {"about": "Cartesian positions in Å, from r²SCAN+rVV10, of the guest and of 24 of the sheet's atoms about its way.", "cell": [[15.928, 3.065, 0.0], [-10.619, 12.261, 0.0], [0.0, 0.0, 18.0]], "empty": ["Te 1.80 -1.00 1.67", "Te 1.80 -1.00 -1.67", "Mo -1.86 3.22 0.00", "Te 0.00 1.91 1.51", "Te 0.00 1.90 -1.51", "Mo 3.71 -0.03 0.00", "Te 5.37 -1.05 1.85", "Te 5.37 -1.05 -1.85", "Mo 1.85 3.23 0.00", "Te 3.54 2.03 1.79", "Te 3.54 2.03 -1.79", "Te -3.57 -4.09 1.83", "Te -3.57 -4.09 -1.83", "Mo -1.83 -3.14 0.00", "Te 0.00 -4.06 1.80", "Te 0.00 -4.06 -1.80", "Mo -3.72 -0.03 0.00", "Te -1.80 -1.00 1.67", "Te -1.80 -1.00 -1.67", "Te -3.55 2.03 1.79", "Te -3.55 2.03 -1.79", "Mo 1.83 -3.14 0.00", "Te 3.58 -4.09 1.83", "Te 3.57 -4.09 -1.83"], "landing_from_above": ["Rh 0.00 -0.01 2.70", "Te 1.98 -1.13 1.82", "Te 1.71 -0.98 -1.55", "Mo -1.83 3.20 0.01", "Te 0.00 2.28 1.84", "Te 0.00 1.93 -1.51", "Mo 3.70 0.00 0.01", "Te 5.39 -1.05 1.84", "Te 5.33 -1.04 -1.86", "Mo 1.83 3.20 0.01", "Te 3.54 2.05 1.80", "Te 3.52 2.04 -1.80", "Te -3.59 -4.13 1.82", "Te -3.56 -4.09 -1.84", "Mo -1.81 -3.19 0.01", "Te 0.00 -4.10 1.81", "Te 0.00 -4.07 -1.82", "Mo -3.71 -0.01 0.01", "Te -1.98 -1.14 1.82", "Te -1.70 -0.98 -1.54", "Te -3.55 2.04 1.79", "Te -3.52 2.03 -1.80", "Mo 1.81 -3.19 0.00", "Te 3.59 -4.14 1.82", "Te 3.57 -4.10 -1.84"], "deepest_minimum": ["Rh 0.22 -0.20 0.00", "Te 1.87 -1.08 1.82", "Te 1.87 -1.08 -1.82", "Mo -1.87 3.19 0.00", "Te -0.03 1.94 1.62", "Te -0.03 1.94 -1.62", "Mo 3.60 -0.05 0.00", "Te 5.35 -1.04 1.82", "Te 5.35 -1.04 -1.82", "Mo 1.81 3.18 0.00", "Te 3.53 2.03 1.78", "Te 3.53 2.03 -1.78", "Te -3.55 -4.08 1.83", "Te -3.55 -4.08 -1.83", "Mo -1.80 -3.13 0.00", "Te 0.00 -4.09 1.80", "Te 0.00 -4.09 -1.80", "Mo -3.72 0.03 0.00", "Te -1.75 -0.96 1.66", "Te -1.75 -0.96 -1.66", "Te -3.57 2.06 1.81", "Te -3.57 2.06 -1.81", "Mo 1.80 -3.09 0.00", "Te 3.57 -4.11 1.79", "Te 3.57 -4.11 -1.79"], "top_of_the_path": ["Rh 0.01 -0.58 2.09", "Te 2.39 -1.13 2.03", "Te 1.80 -0.91 -1.50", "Mo -1.84 3.01 0.01", "Te 0.01 1.91 1.83", "Te -0.01 1.84 -1.63", "Mo 3.81 0.06 -0.01", "Te 5.53 -1.03 1.80", "Te 5.39 -1.05 -1.88", "Mo 1.83 3.03 0.01", "Te 3.60 2.06 1.81", "Te 3.55 2.04 -1.85", "Te -3.64 -4.15 1.84", "Te -3.52 -4.08 -1.82", "Mo -1.89 -3.09 0.08", "Te 0.00 -3.97 1.88", "Te 0.01 -3.93 -1.70", "Mo -3.82 0.08 -0.02", "Te -2.36 -1.12 1.93", "Te -1.78 -0.92 -1.50", "Te -3.62 2.06 1.82", "Te -3.58 2.06 -1.85", "Mo 1.88 -3.05 0.11", "Te 3.65 -4.13 1.84", "Te 3.54 -4.05 -1.78"]}, "run_times": ["relaxation with r²SCAN+rVV10 in our DFT code (3 atoms): 9 s on 8 vCPUs (AMD EPYC).", "starting structures, relaxed by the learned potential PET-MAD-S 1.6 (62 atoms): 40 s on 4 vCPUs (AMD EPYC).", "r²SCAN+rVV10 relaxations in our DFT code, with searches for lower electronic states, 26 runs (62 to 63 atoms): 270 to 1,876 s each on 16 vCPUs (AMD EPYC).", "a search for resting places and paths, by the learned potential PET-MAD-S 1.6 (63 atoms): 240 s on 8 vCPUs (AMD EPYC).", "r²SCAN+rVV10 climbing elastic band in our DFT code, with a search for lower electronic states at its top (63 atoms): 2,053 s on 16 vCPUs (AMD EPYC).", "single points in our DFT code, with searches for lower electronic states, by r²SCAN+rVV10, rev-vdW-DF2, RPBE, 5 runs (1 to 63 atoms): 60 to 2,287 s each on 16 vCPUs (AMD EPYC).", "HSE06+rVV10 single point in our DFT code, started from r²SCAN+rVV10's, with searches for lower electronic states, 5 runs (1 to 63 atoms): 14 to 135 s each on one H200.", "single points in our DFT code, with searches for lower electronic states, by r²SCAN+rVV10 (62 atoms): 364 s on 16 vCPUs (AMD EPYC).", "r²SCAN+rVV10 relaxation of the solid metal in our DFT code (1 atoms): 10 s on 8 vCPUs (AMD EPYC)."]}